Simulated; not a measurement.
{"film": "amorphous In–Ti oxide (In:Ti = 5:1)", "defect": "one added H", "series": "Added H atoms in amorphous In–Ti oxide (In:Ti = 5:1), from site to site", "method": "Plane-wave PAW DFT in our DFT code, at the one k-point (¼, ¼, ¼) and at the film's own fixed lattice. r²SCAN found the structures, with the middle of a smooth cutoff at 330 eV in the searches and then at 540 eV. HSE06, DD-PBE0 and HISS are single points at those structures, at 510 eV. DD-PBE0 has 1/ε∞ = 0.24 of exact exchange, by the film's calculated ε∞, and HISS is a double range-separated hybrid. An even number of electrons was relaxed without spin, and then tested for a lower magnetic state in r²SCAN, but in the hybrids' single points only at saddles with a narrow gap, and where Ti has about a fifth or more of r²SCAN's highest filled level. \"HSE06, relaxed\" is no single point, but has each structure converged again in HSE06. At each charge DFT relaxed starting structures about the site, and for a full shell that stayed there a learned potential proposed more. The lowest form at the site was taken, which needn't be the lowest in the cell. Where hops were searched, it then settled, step by step, into any lower minimum that it reaches with its electrons kept, either over less than 0.2 eV or, if that minimum is no hop away, by a way no higher than its lowest hop. Values are for the settled form unless they say otherwise. No search was made for single electrons on one or two Ti ions, which r²SCAN may not hold. H was searched throughout one sphere, of radius 3.5 Å about an O, so its forms lie at different places. At +1 it's a hydroxyl. At −1 it was searched as H⁻ on metal, and separately as a hydroxyl beside two electrons that metals trap within 4.2 Å of the H, and a level takes the lower of those in each method unless it says otherwise. That second search mostly began by drawing two metals together as the O between them made way, or by making room for a lone pair on any Sn, Sb or Ge. It had no learned potential, hops or settling, so how fast its form arises is unknown, and charge 0 wasn't started from it. A formation energy has the Fermi level at the conduction edge, counts O from ½O₂ and H from ½H₂ at rest, and has Kumagai and Oba's correction for a charge's images. A level (q/q′) is the Fermi level at which those charges tie. Levels are counted from the same method's conduction edge in the perfect cell, with its atoms at rest, so a negative one is in the gap and a positive one in the band. That edge is at Γ, from a 2×2×2 mesh. Electrons that spread over more than a quarter of the atoms are the band's, and give no value. Atoms' shares and charges, lengths and harmonic wavenumbers are r²SCAN's. A free energy adds the ideal gas and three modes for each atom that comes or goes, and no other change in the film's vibrations or edges. To see whether the glass itself had relaxed, each full shell's form was undone, with any missing O put back in the best of up to 25 holes. A form one hop away wasn't, and may include such a gain. It's the end of one of the lowest few hops, and others may end lower. A metal counts as bonded to O and to H within 2.65 and 2.45 Å for In and 2.55 and 2.3 Å for Ti. A bond to O is broken or made if it passes that by 0.15 Å on both sides. Coordinates are in Å from the O, the vacant site, the H or the middle of two H.", "film's_making": "The film is modelled by 6 cubic and periodic cells of 155 atoms, with no surface and no hydrogen of their own. They're fully oxidised (In at +3, Ti at +4), so no cation dopes them, and they have no carriers. A learned potential cooled each from a melt, at 30 K/ps from 1,900 to 700 K, at no pressure. Its cations began mixed at random, and cells so small can't show whether they would separate. 1 more of this film's cells was dropped for beginning to crystallise. r²SCAN relaxed the cells to zero pressure, though a cube keeps a shear stress, mostly of 1 to 2 GPa, and aged them: it put a vacancy (neutral, and +2) or a proton at each O, or a hydride beside each metal atom, relaxed, undid that and relaxed again, and kept forms that were over 0.04 eV lower with no O–O or metal–metal bond. A wider search can still find lower ones. A sputtered or ALD film isn't made so, and its structure may differ.", "known_errors": "A random sample of defects was repeated, across some tens of amorphous oxides of In or Sn with various other cations. At the same structures, 34 r²SCAN levels differed in VASP by 0.03 eV, and 70 formation energies by 0.05 (root mean squares; 2 and 4% of the gap). From each method's conduction edge, 136 levels lay on average 0.53 eV higher in r²SCAN than in the RPA with G₀W₀'s edge, and 0.38 higher in HSE06 (20 and 14% of G₀W₀'s gap). DD-PBE0's and HISS's differed from the RPA's by 2 and 4% of it (root mean squares), though their gaps are 19 and 23% wider. None of those was a one-electron level, or that of a hydroxyl's own search. At 16 sites in ten oxides with other cations than In, Ga and Zn, about 50% more starts were added to r²SCAN's search for a hydroxyl at −1. Fourteen kept their energy within 0.05 eV. One came out 0.09 eV higher, and one 0.74 lower, which lowers its level by about a third of r²SCAN's gap. The following tests are of the same methods in amorphous In–Ga–Zn oxides. At 34 sites r²SCAN's search was repeated with twice the effort and another seed. Of their 60 forms, 49 kept their energy within 0.05 eV. Seven came out lower, by up to 0.4 eV (about 30% of r²SCAN's gap), and four higher, by up to 0.75. Forms in five compositions were relaxed again in cells eight times as large, in r²SCAN at the lower cutoff and with no new search. Some bare vacancies then gave their electrons to the band, and fell by 0.4 to 1.5 eV (30% of r²SCAN's gap or more), so the small cell can hold forms that a film wouldn't. They were all three neutral ones whose filled level lay within 0.3 eV of the conduction edge, three of 13 from there to 0.7, and seven of nine at +1 within 0.6, but none of 13 deeper forms. With electrons kept at the defect, 39 levels moved by 0.05 eV (root mean square; 4% of that gap), and 81 formation energies by 0.06, but 20 others, in which more than five atoms move over 0.5 Å, by 0.18 (15%). Those tests were made before the hydroxyl was searched at −1. With about twice the starts its energy stayed within 0.05 eV at 17 of 24 sites, fell at six, by up to 0.3 eV (about 25% of r²SCAN's gap), and rose at one, by 0.4. A site then also starts from the whole cell's other minima, which lowered about one in eight, by a median of 0.3 eV and up to 1.2. Others may be missed by as much. In cells eight times as large, 20 forms with two electrons trapped beside one H were relaxed again too. Five of the nine whose filled level lay over r²SCAN's conduction edge or within 0.3 eV of it gave them to the band, but none of 11 deeper ones. With their electrons kept, their levels moved by 0.05 eV (root mean square; 3% of r²SCAN's gap). With the hydroxyl, 13 r²SCAN levels differed in VASP by 0.02 eV (2% of the gap), and 11 lay on average 0.57 eV over the RPA's, HSE06's 0.36 over, DD-PBE0's 0.04 under and HISS's 0.06 over (19, 12, 1 and 2% of G₀W₀'s gap). The correction for images puts its whole charge at the H, which by a model of two point charges lowers its level by about 0.02 eV.", "lab_check": "Nothing that this method gives for defects in this film has been checked against measurements. Against six measured amorphous oxides with Sn or Mg, HSE06's gaps were on average 31% too narrow, and HISS's and DD-PBE0's 12 and 15% off (root mean squares). What follows is of the same method in oxides of In, Ga and Zn alone. We found no measured thermodynamic level or formation energy of this defect in an amorphous film, so those and their trends with composition are unchecked. r²SCAN and HSE06 make H a shallow donor in crystalline ZnO, In₂O₃ and β-Ga₂O₃, as H or muonium is observed to be, while DD-PBE0 and HISS put its (+1/−1) level 0.3 eV under β-Ga₂O₃'s conduction edge. In dense amorphous InGaZnO₄ each method makes the lowest H⁺ stabler than the lowest H⁻ up to the conduction edge, in all eight cells, and in HSE06 no neutral atom was stable at any of 58 sites, as measured carriers and muons imply. A hydroxyl beside two trapped electrons, which was searched after that check, is stabler than the cell's lowest H⁺ at the edge in one of them in DD-PBE0 and HISS, and in none in r²SCAN or HSE06. With no bar set, H⁻'s filled level there (at the 50 or so sites where it stood out from the valence band) was on average 27% shallower in HSE06 than a measured state that grows with H but may be OH's, and 3 to 6% deeper in HISS and DD-PBE0. Five of hydrogen's harmonic wavenumbers in crystalline ZnO and In₂O₃ were 5.3% from measured ones in r²SCAN (root mean square, with the stretches' anharmonicity taken out), which just misses our bar of 5%. HSE06's gap of amorphous InGaZnO₄ is 21% under measured ones, and DD-PBE0's and HISS's are 8 to 9% over.", "cell": {"atoms": "In50 Ti10 O95", "side_Å": 12.61, "film's_density_g/cm³": 6.37}, "site": "cell 5, site 77, an O that was chosen at random, apart from its cell's others", "cell's_gap_eV": {"r²SCAN": 1.74, "HSE06": 2.69, "DD-PBE0": 3.3, "HISS": 3.6, "HSE06, relaxed": 2.76}, "calculated_static_permittivity_in_the_correction": 18.1, "charges": [{"charge": "+1", "starting_structures": "58, of which 8 went to another place or bonding", "hydrogen_is": "a hydroxyl", "hydrogen": [{"nearest_O_Å": 0.975, "next_O_Å": 1.97, "between_those_O_Å": 2.87, "nearest_O's_metals": "In at 2.21 Å (6 O), In at 2.24 Å (6 O)", "Bader_charge_e": 0.57}], "from_the_chosen_site_Å": 3.52, "film's_change": {"furthest_move": "In by 0.70 Å", "move_over_0.5_Å": "1 In and 1 O", "bonds_broken": "1 In–O", "bonds_made": "1 In–O"}, "atoms_within_3.5_Å_xyz": "H 0.00 0.00 0.00; O 0.77 -0.56 -0.19; O -1.90 0.47 -0.16; In -1.96 -1.62 -0.07; In 2.04 0.78 -1.40; O -0.85 -1.67 1.84; O 1.57 2.12 0.31; O -0.88 1.40 2.17; In 1.42 -1.70 1.63; Ti 0.95 1.76 1.94; Ti -2.05 2.01 0.78; O 0.55 1.73 -2.44; O 1.89 0.24 2.39; O -0.81 3.31 0.35; O 2.12 -2.11 -1.81", "H's_wavenumbers_cm⁻¹": [3534, 1017, 743], "formation_energy_eV": {"r²SCAN": -0.89, "HSE06": -0.76, "DD-PBE0": -0.48, "HISS": -0.47, "HSE06, relaxed": -0.71}, "of_which_the_images'_correction_in_r²SCAN_eV": 0.07, "to_add_for_a_free_energy_eV": {"for its H, against 0.05 bar of H₂": {"100 °C": 0.44}}}, {"charge": "0", "searched_without": "any start from the hydroxyl beside trapped electrons, which with one electron may be a form too, and the lowest", "starting_structures": "2, of which 2 gave electrons to the conduction band", "no_form": "r²SCAN found none here, and the hybrids weren't tried."}, {"charge": "−1", "searched_as": "H⁻ on metal", "starting_structures": "45, of which 5 went to another place or bonding and 14 gave electrons to the conduction band", "hydrogen_is": "H on metal", "hydrogen": [{"nearest_O_Å": 2.63, "its_metals": "In at 1.82 Å (4 O), In at 1.93 Å (5 O)", "Bader_charge_e": -0.44}], "from_the_chosen_site_Å": 2.98, "film's_change": {"furthest_move": "O by 1.30 Å", "move_over_0.5_Å": "2 O and 1 Ti", "bonds_broken": "2 In–O"}, "atoms_within_3.5_Å_xyz": "H 0.00 0.00 0.00; In 0.17 -0.48 1.74; In -0.78 0.20 -1.75; O -1.29 -1.81 -1.41; O -1.26 1.03 2.15; O -0.84 2.27 -1.32; O 0.56 -2.54 1.17; O 1.22 0.27 -2.60; O 2.12 0.35 2.04; O 1.95 2.32 -0.56; O 1.55 -2.53 -1.33; In 0.38 3.44 0.05", "H's_wavenumbers_cm⁻¹": [1701, 669, 545], "highest_filled_Kohn–Sham_level_with_over_8%_on_H,_where_near_or_over_the_valence_edge_eV": {"r²SCAN": -1.57, "HSE06": -2.41, "DD-PBE0": -3.02, "HISS": -3.24, "HSE06, relaxed": -2.42}, "formation_energy_eV": {"r²SCAN": 0.92, "HSE06": 0.82, "DD-PBE0": 0.53, "HISS": 0.42, "HSE06, relaxed": 0.77}, "of_which_the_images'_correction_in_r²SCAN_eV": 0.09, "a_lower_form_one_hop_away": {"hop": "from H on metal to a hydroxyl", "barrier_in_r²SCAN_eV": 0.8, "formation_energy_eV": {"r²SCAN": 0.65, "HSE06": 0.6, "DD-PBE0": 0.3, "HISS": 0.44, "HSE06, relaxed": 0.56}}, "to_add_for_a_free_energy_eV": {"for its H, against 0.05 bar of H₂": {"100 °C": 0.29}}}, {"charge": "−1", "searched_as": "a hydroxyl beside two trapped electrons", "starting_structures": "79, of which 40 gave electrons to the conduction band, 7 went to another place or bonding and 1 trapped their charge elsewhere in the film, but the structure given came from a search of the whole cell, whose runs are in that one's record", "hydrogen_is": "a hydroxyl", "hydrogen": [{"nearest_O_Å": 0.97, "next_O_Å": 1.98, "between_those_O_Å": 2.62, "nearest_O's_metals": "In at 2.20 Å (6 O), In at 2.31 Å (6 O), In at 2.36 Å (5 O)", "Bader_charge_e": 0.58}], "trapped_electrons": {"of_the_highest_filled_level": "In with 4 O has 22% (and gains 0.67 e), In with 5 O has 16% (and gains 0.41 e)", "closest_of_those_metals": "In–In at 2.72 Å, against 3.05 in the perfect film"}, "from_the_chosen_site_Å": 2.94, "film's_change": {"furthest_move": "O by 3.80 Å", "move_over_0.5_Å": "5 O and 1 In", "bonds_broken": "3 In–O and 1 Ti–O", "bonds_made": "2 In–O and 3 Ti–O"}, "atoms_within_3.5_Å_xyz": "H 0.00 0.00 0.00; O 0.17 0.53 0.79; O -0.57 -1.89 0.15; O 1.35 0.63 -1.78; In -0.66 -1.14 2.15; In 2.23 1.15 0.35; O -2.52 0.37 -0.09; Ti -2.19 -1.49 -0.65; In -1.58 2.08 1.15; O -1.60 -0.85 -2.31; O 2.80 -0.90 -0.17; In 1.58 -2.61 0.35; In -1.90 1.28 -2.10; O 1.28 -1.89 2.33; Ti 2.00 -1.00 -2.52; O -1.55 2.89 -0.79; O 0.36 2.78 1.99", "H's_wavenumbers_cm⁻¹": [3646, 975, 738], "trapped_electrons'_Kohn–Sham_level_eV": {"r²SCAN": -0.92, "HSE06": -1.51, "DD-PBE0": -2.11, "HISS": -2.06, "HSE06, relaxed": -1.51}, "formation_energy_eV": {"r²SCAN": 0.21, "HSE06": 0.12, "DD-PBE0": -0.18, "HISS": -0.09, "HSE06, relaxed": 0.11}, "of_which_the_images'_correction_in_r²SCAN_eV": 0.06}], "level_(+1/−1)_from_the_conduction_edge_eV": {"r²SCAN": 0.55, "HSE06": 0.44, "DD-PBE0": 0.15, "HISS": 0.19, "HSE06, relaxed": 0.41}, "that_level_with_each_form_at_−1_eV": {"searched as H⁻ on metal": {"r²SCAN": 0.91, "HSE06": 0.79, "DD-PBE0": 0.5, "HISS": 0.45, "HSE06, relaxed": 0.74}, "searched as a hydroxyl beside two trapped electrons": {"r²SCAN": 0.55, "HSE06": 0.44, "DD-PBE0": 0.15, "HISS": 0.19, "HSE06, relaxed": 0.41}}, "that_level_with_the_lower_forms_one_hop_away_eV": {"r²SCAN": 0.55, "HSE06": 0.44, "DD-PBE0": 0.15, "HISS": 0.19, "HSE06, relaxed": 0.41}, "stable_charge_at_the_conduction_edge,_before_any_hop": {"r²SCAN": "+1", "HSE06": "+1", "DD-PBE0": "+1", "HISS": "+1", "HSE06, relaxed": "+1"}, "those_methods_agree_on_it": true, "notes": ["At charge +1, it settled outside the places or the bonding that were searched, and the values are for where it went.", "In the second form at −1, the film doesn't go back once the defect is undone, but in r²SCAN stays 0.34 eV over where it began."], "note_on_the_runs": "A run of rough relaxations has up to four, with the time of all and the steps of the longest.", "run_times": ["rough r²SCAN relaxations of a search, in our DFT code, 56 runs (155 to 156 atoms): 64 to 2,500 s each on 4 vCPUs (AMD EPYC, Intel Xeon).", "relaxations with a learned potential, and not DFT, 2 runs (156 atoms): 3 to 6 s each on one shared H100.", "r²SCAN relaxation and single point, in our DFT code, 4 runs (155 to 156 atoms): 191 to 458 s each on 8 vCPUs (AMD EPYC, Intel Xeon).", "single points in HSE06, DD-PBE0, HISS, with the search for lower states, in our DFT code, 2 runs (156 atoms): 41 to 51 s each on one H100.", "HSE06 relaxation and single point, in our DFT code, 2 runs (156 atoms): 22 to 25 s each on one H100.", "r²SCAN force constants by finite differences, in our DFT code, 3 runs (156 atoms): 219 to 738 s each on 8 vCPUs (AMD EPYC, Intel Xeon).", "the molecule H₂ in each method, in our DFT code (2 atoms): 312 s on 8 vCPUs (Intel Xeon).", "single points in HSE06, DD-PBE0, HISS, with the search for lower states, in our DFT code, 2 runs (155 to 156 atoms): 1,399 to 1,978 s each on 16 vCPUs (Intel Xeon).", "HSE06 relaxation and single point, in our DFT code, 2 runs (155 to 156 atoms): 757 to 822 s each on 16 vCPUs (Intel Xeon).", "single points in r²SCAN, HSE06, DD-PBE0, HISS, with the search for lower states, in our DFT code (155 atoms): 158 s on one H100.", "single points in HSE06, with the search for lower states, in our DFT code (155 atoms): 47 s on one H100."]}